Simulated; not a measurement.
{"step": "Ir(CH2CCH2)(CO)3* → Ir(CO)3* + CH2CCH2*", "covered_by": "CH3C*, 10 in the cell, or 6.2 a nm²", "face": "Ir(111)", "about": "Part of a network of reactions for the thermal atomic layer deposition of Ir on itself. The slab was cut from the crystal at rev-vdW-DF2's lattice (a = 3.859 Å), and is 11.1 Å thick, with its lowest 67% of atoms held. In rev-vdW-DF2's tests of this slab with Cl, CO and an adatom, a finer k-mesh than the energies' moved an energy of adsorption by up to 0.02 eV (1.0%), a wider cell (where the site was the same) by 0.05 eV (2.3%), and more held layers by 0.06 eV (2.9%), where the percentages are of those energies' mean size.", "method": "Plane-wave PAW DFT in our DFT code. rev-vdW-DF2 made the structures and vibrations, from starts that learned potentials proposed, and r²SCAN+rVV10, optB88-vdW and RPBE are single points on those structures. optB88-vdW is close kin to rev-vdW-DF2, so their agreement shows little. RPBE has no dispersion, so it binds large fragments too weakly, to the slab and to each other. A star marks what is adsorbed. Energies are electronic, with no zero-point energy unless they say so. PET-MAD ran with D3 dispersion. The slab is Ir150, with its lowest 100 atoms held, in a cell of 1.61 nm² by 30 Å, with a dipole correction. Its k-mesh is 2×2 shifted for structures and 3×3 shifted for energies, which are extrapolated from a Gaussian smearing of 0.2 eV. Each energy had a search for lower electronic states. rev-vdW-DF2's also tested for a magnet, and the other methods have spin only where it found one. In a bond or a structure the slab's atoms are marked (s) and the layer's (l), and z is from the slab's highest atom under the layer alone. Atoms count as bonded within 1.22 times the sum of their covalent radii plus 0.1 Å, and hollows of different stacking aren't told apart. Wavenumbers are with the slab held still, so by the reduced mass the stretch of a bond to one of its atoms is too low, by up to about half where that atom is much the lighter. The layer is held still too, so the stretch of a heavy atom's bond to one of its light atoms can be several times too low. The layer's copies are spectators, and whatever the equation names is added to them. Every structure has that same count, which stay whole on the slab but are arranged anew, and its energy is taken against the layer alone, as its own search arranged it, which needn't be the lowest way. What is added can squeeze the spectators into the rest of a small cell, which can cost more than on a wide face at this coverage. Only a metal atom that is added, bare or in a complex, may bond to spectators, and not if one of its ligands is their like. Any other bond to one counts as another species, and so as another step. Whether such a layer would form, or last at a process's temperature, isn't tested here. Each reactant and product is at its lowest found, in a cell of its own with the whole layer.", "the_layer_alone_in_rev-vdW-DF2": {"copies_by_their_bonds": {"C to 3 Ir": 10}}, "search": "The learned potential PET-MAD began 32 scans, tried tops in 96 further arrangements of the spectators, and refined the lowest. DFT tried 2 of its lowest paths, and a lower one may exist. Moves between sites, of the spectators too, are taken to be faster than the step.", "known_errors": ["Against 15 barriers of small molecules on Ru, Rh, Ir and NiAl, derived from measurements (three are those of functionals that match molecular beams, one of them RPBE), the mean absolute error was 0.41 eV (46% of the mean size) in rev-vdW-DF2, 0.50 (55%) in r²SCAN+rVV10, 0.35 (39%) in optB88-vdW and 0.16 (18%) in RPBE. On average rev-vdW-DF2 put the 7 from the gas 0.56 eV (77%) too low, the 5 splittings on the surface 0.29 eV (31%) too low and the 3 recombinations 0.28 eV (22%) too high. In rev-vdW-DF2, 29 differences between them of over 0.2 eV (0.87 on average) were 58% off, and 86% had the right sign. So rev-vdW-DF2 missed our pass mark (0.2 eV and 25%, with differences under 50% off and 85% right in sign). RPBE met it. Trends between faces are barely tested. No measured case had a halogen, a precursor or a large ligand, or was on Mo or a silicide.", "In all 26 whole reactions that were checked against tabulated enthalpies (of metal halides, carbonyls and RuO₄), all four methods put the way from the gaseous precursor to the film too far uphill, by a mean 1.6 to 1.9 eV a molecule (47% to 57% of the mean size). Their spread doesn't show this error, and how it's shared among the steps is unknown.", "That check is of clean faces. Among spectators only two values were checked, water's binding among O on Ru and CO's barrier to burning among O on Rh (with 0.44 of a layer, against the measured 0.5), and the mean absolute error was 0.18 eV (20% of the mean size) in rev-vdW-DF2, 0.33 (37%) in r²SCAN+rVV10, 0.18 (21%) in optB88-vdW and 0.27 (30%) in RPBE. These are too few for a pass.", "A lower arrangement may exist. A fragment that is no step's reactant has seldom had such a start.", "Of 161 random states and tops on covered faces, a search twice as long from another seed found one lower by over 0.1 eV for 29 (18%), by 1.12 eV at most, and only a higher one for 25. It found one for 1 of the 2 that had none.", "In 14 random cases with no spin in the narrower cells, VASP's r²SCAN+rVV10 gave the saddles' heights over their two ends within 0.008 eV of this program's on average (1.0% of their mean size), and 0.04 eV at worst."], "outcome": "The top is a saddle that was converged on DFT's forces, with a negative curvature along its mode. DFT relaxations from its two sides gave the structures before and after it. Those could stop at 0.05 eV/Å, so either may be a shelf and no true minimum.", "top_above_the_reactants_eV": {"covered": {"rev-vdW-DF2": 0.32, "r²SCAN+rVV10": 0.33, "optB88-vdW": 0.25, "RPBE": 0.3, "range": "0.08 eV, 27% of their mean size (0.08 eV without RPBE)"}}, "top_above_the_products_eV": {"covered": {"rev-vdW-DF2": 0.99, "r²SCAN+rVV10": 1.08, "optB88-vdW": 0.94, "RPBE": 1.09, "range": "0.15 eV, 15% of their mean size (0.14 eV without RPBE)"}}, "reaction_energy_eV": {"covered": {"rev-vdW-DF2": -0.67, "r²SCAN+rVV10": -0.75, "optB88-vdW": -0.68, "RPBE": -0.79, "range": "0.12 eV, 17% of their mean size (0.08 eV without RPBE)", "signs": "agree"}, "clean": {"rev-vdW-DF2": -0.2, "r²SCAN+rVV10": -0.23, "optB88-vdW": -0.24, "RPBE": -0.48}}, "rates": {"about": "By transition-state theory, at kT/h over the highest in free energy of the top and the two sides, with no tunnelling, diffusion or count of equivalent paths. Where two fragments meet, a constant is per site, and is to be multiplied by both coverages. The adsorbate's atoms vibrate harmonically on a rigid slab, with imaginary modes and those under 50 cm⁻¹ raised to that, which understates the entropy of what is loosely bound. They leave out the layer's own vibrations and the entropy of its arrangements.", "°C": [200, 300, 400], "forward": {"rev-vdW-DF2_zero_point_change_to_the_top_eV": -0.01, "rev-vdW-DF2_prefactor_over_the_top_at_300_°C_per_s": "5.1e+12", "log10_rate_constant_per_s": {"rev-vdW-DF2": [9.4, 10.0, 10.4], "r²SCAN+rVV10": [9.4, 10.0, 10.4], "optB88-vdW": [10.1, 10.6, 10.9], "RPBE": [9.6, 10.2, 10.6], "range": [0.7, 0.6, 0.5], "range_without_RPBE": [0.7, 0.6, 0.5]}}, "backward": {"rev-vdW-DF2_zero_point_change_to_the_top_eV": -0.02, "rev-vdW-DF2_prefactor_over_the_top_at_300_°C_per_s": "8.4e+12", "log10_rate_constant_per_s": {"rev-vdW-DF2": [2.5, 4.4, 5.6], "r²SCAN+rVV10": [1.6, 3.6, 5.0], "optB88-vdW": [3.1, 4.8, 6.1], "RPBE": [1.5, 3.5, 4.9], "range": [1.6, 1.3, 1.2], "range_without_RPBE": [1.5, 1.2, 1.1]}}}, "in_rev-vdW-DF2": {"apart": {"Ir(CH2CCH2)(CO)3*": "Ir to 3 Ir; C to 2 Ir; C to 1 Ir (×3)", "Ir(CO)3*": "Ir to 4 Ir; C to 1 Ir (×2)", "CH2CCH2*": "C to 1 Ir (×2); C to 2 Ir"}, "along_the_path": {"before": {"eV_against_the_top_on_the_structures_mesh": -0.32, "parting_Ir1–C2_Å": 2.17, "bonded": "Ir to 3 Ir; C to 2 Ir; C to 1 Ir (×3)"}, "top": {"eV_against_the_top_on_the_structures_mesh": 0.0, "parting_Ir1–C2_Å": 2.67, "bonded": "Ir to 2 Ir; C to 1 Ir (×4)"}, "after": {"eV_against_the_top_on_the_structures_mesh": -0.12, "parting_Ir1–C2_Å": 3.4, "bonded": "Ir to 3 Ir; C to 1 Ir (×4)"}}, "at_the_top": {"bonds_to_the_slab_Å": {"Ir1–Ir(s)": [2.64, 2.85], "C5–Ir(s)": [2.02], "C6–Ir(s)": [2.13], "C9–Ir(s)": [2.02], "C13–Ir(s)": [2.01]}, "own_bonds_Å": {"C2–C5": 1.38, "C5–C6": 1.49, "Ir1–C9": 1.99, "C9–O10": 1.2, "Ir1–C11": 1.86, "C11–O12": 1.16, "Ir1–C13": 2.05, "C13–O14": 1.2}, "bader_charge_e": -0.73, "bader_charges_e": {"Ir1": 0.44, "C2": -0.12, "C5": -0.15, "C6": -0.12, "C9": 0.79, "O10": -1.13, "C11": 0.92, "O12": -1.12, "C13": 0.79, "O14": -1.12}, "work_function_eV": {"the_layer_alone": 3.83, "with_it": 4.34}, "wavenumbers_cm-1": "93i 51 64 80 98 111 114 124 191 256 266 272 305 384 414 424 444 455 459 478 499 505 536 588 600 634 698 805 905 990 1013 1099 1312 1375 1437 1701 1715 1959 2944 2986 2995 3072", "to_the_nearest_spectators_Å": ["H7–H(l) 1.85", "H3–H(l) 2.11", "H3–H(l) 2.15"]}}, "notes": ["Some of the clean face's values are from a cell of another width."], "doubts": ["Some of these results are doubtful; see the notes after them."], "notes_on_the_results": {"doubts": ["In rev-vdW-DF2 1 of 4 starts of Ir(CH2CCH2)(CO)3* didn't stay as they were. The lowest of those became Ir(CH2CCH2)(CO)2* + CO*, 0.12 eV below the given state, which may be short-lived.", "In rev-vdW-DF2 2 of 4 starts of Ir(CH2CCH2)(CO)3* on the clean face didn't stay as they were. The lowest of those became Ir(CH2CCH2)(CO)2* + CO*, 0.19 eV below the given state, which may be short-lived."]}, "run_times": ["a search for a fragment's layers with the learned potential PET-MAD (250 atoms): 7,870 s on 16 vCPUs (Intel Xeon).", "anneals by molecular dynamics, and relaxations with a learned potential, and not DFT (200 atoms): 64 s on one shared H100.", "relaxations with a learned potential, and not DFT (200 atoms): 1 s on one shared H100.", "rev-vdW-DF2 relaxation of a slab in our DFT code, 4 runs (200 atoms): 262 to 309 s each on 16 vCPUs (AMD EPYC).", "a run of our DFT code that needed more memory, 2 runs (200 atoms): 386 to 539 s each on 16 vCPUs (Intel Xeon).", "rev-vdW-DF2 single point on a slab in our DFT code, with a search for lower electronic states, 3 runs (200 to 214 atoms): 678 to 909 s each on 32 vCPUs (AMD EPYC, Intel Xeon).", "a search for a fragment's poses with the learned potential PET-MAD (164 atoms): 2,476 s on 16 vCPUs (AMD EPYC).", "a search for a step's saddles with the learned potential PET-MAD, 2 runs (164 to 214 atoms): 1,490 to 3,119 s each on 16 vCPUs (AMD EPYC, Intel Xeon).", "a search for a fragment's poses among spectators with the learned potential PET-MAD (214 atoms): 1,550 s on 16 vCPUs (AMD EPYC).", "rev-vdW-DF2 search for a saddle and its ends in our DFT code, with the learned potential PET-MAD choosing the steps (214 atoms): 4,821 s on 16 vCPUs (Intel Xeon).", "r²SCAN+rVV10 single point on a slab in our DFT code, with a search for lower electronic states (200 atoms): 778 s on 16 vCPUs (AMD EPYC).", "optB88-vdW single point on a slab in our DFT code, with a search for lower electronic states (200 atoms): 204 s on 16 vCPUs (AMD EPYC).", "RPBE single point on a slab in our DFT code, with a search for lower electronic states (200 atoms): 227 s on 16 vCPUs (AMD EPYC).", "rev-vdW-DF2 single point on a slab in our DFT code, with a search for lower electronic states (200 atoms): 215 s on 16 vCPUs (AMD EPYC).", "r²SCAN+rVV10 single point on a slab in our DFT code, with a search for lower electronic states (214 atoms): 641 s on 32 vCPUs (Intel Xeon).", "optB88-vdW single point on a slab in our DFT code, with a search for lower electronic states (214 atoms): 153 s on 32 vCPUs (AMD EPYC).", "RPBE single point on a slab in our DFT code, with a search for lower electronic states (214 atoms): 197 s on 32 vCPUs (Intel Xeon).", "rev-vdW-DF2 force constants of an adsorbate by finite differences in our DFT code, 3 runs (214 atoms): 1,635 to 3,292 s each on 16 vCPUs (AMD EPYC, Intel Xeon)."]}